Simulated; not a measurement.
{"formula": "MgCo3C", "space_group": "Pm-3m", "property": "surface energy and work function", "of": {"face": "(1 1 0)", "termination": "half a plane of Co, with MgCoC at 1.34 Å beneath it as cut"}, "method": {"name": "r²SCAN on a slab", "program": "dft", "known_error": "In our r²SCAN tests on four faces of Fe and Ni, work functions were 0.25 to 1.0 eV too low, and Fe's mean surface energy matched measurement; other magnets' are untested."}, "notes": ["Those differ slightly, which adds to the error of any difference between the runs, and can by itself fail a check.", "The slab was started in the crystal's magnetic order, and no other was tried at the face.", "The surface stress is rough: in our test on one face of a metal, it went from 0.8 to 1.9 N/m with the mesh and the thickness.", "The moments are sizes, for each element's outermost atoms, however deep those lie. Each is within a sphere whose radius is about 0.4 of its atom's shortest bond, so a change in that bond at the face changes the value by that alone.", "The cut leaves half of one plane on each side, and a face that ends in a whole plane can have very different values.", "The cut breaks 30.1 Co–Co (2.65 to 2.68 Å), 30.1 Mg–Co (2.65 to 2.68 Å) and 10.0 Co–C (1.90 Å) bonds per nm², for the two new faces together.", "The slab is bare and stoichiometric. A learned potential (PET-OMat) chose its cut and starting positions, from which r²SCAN relaxed it. A reconstruction may have been missed, and no other thickness was tried.", "The remaining notes are on the crystal's structure and ground state.", "r²SCAN puts the magnetic metals Cr, Fe and Co too low in energy beside many of their compounds, so one that has been made can seem unstable, most of all where that element is among its competing phases.", "r²SCAN can give a metal moments that are too large, or that the real one lacks, and can choose the wrong order."], "caution": "The crystal's structure or ground state is in some doubt; see the notes after the results.", "values": {"surface_energy_J_per_m2": 2.32, "work_function_eV": 4.35, "tensile_surface_stress_averaged_over_directions_N_per_m": 1.4, "outer_atoms_move_out_from_slab_middle_A": {"Co": -0.12}, "moment_within_spheres_of_topmost_atoms_μB": {"Co": 1.73}, "their_moment_within_spheres_in_the_crystal_μB": {"Co": 1.23}}, "structure": {"cell": {"a": 3.767}, "sites": [["Mg", "1a", 0, 0, 0], ["Co", "3c", 0, 0.5, 0.5], ["C", "1b", 0.5, 0.5, 0.5]], "relaxed_in": "r²SCAN", "starting_structure": "a calculated one from the Materials Project", "slab": {"atoms": 40, "thickness_A": 10.7, "surface_cell": {"a": 5.36, "b": 7.43, "gamma": 90.0}}}, "ground_state": {"method": "r²SCAN", "program": "dft", "energy_above_hull_meV_per_atom": 53, "magnetic_order": "antiferromagnetic"}, "notes_on_the_results": {"notes": ["Another cut of this face gives 2.32 J/m², as the mean of its two sides.", "The remaining notes are on the crystal's structure and ground state.", "In its magnetic order, a distortion strains the crystal by up to 1.4%, which is averaged out in the structure that is given."]}, "run_times": {"this_property": ["The learned potential PET-OMat, first guess at the structure, which DFT may not use (10 atoms): 10 s on 4 vCPUs (AMD EPYC).", "The learned potential PET-OMat, screening and relaxations of candidate slabs, 3 runs (at most 96 atoms): from 30 s (1 face) to 1.8 min (7 faces) on 16 vCPUs (Intel Xeon), summing to 2.8 min.", "r²SCAN relaxation in a fixed cell, 5 runs (spin-polarised, cell with vacuum): from 74 s (20 atoms, 100 k-points, 6 steps) to 10 min (50 atoms, 28 k-points, 9 steps) on 16 vCPUs, summing to 26 min.", "r²SCAN single point, 7 runs (spin-polarised): from 15 s (10 atoms, 2,025 k-points) to 7.8 min (50 atoms, 66 k-points, cell with vacuum) on 16 vCPUs (AMD EPYC), summing to 19 min.", "r²SCAN single point (40 atoms, 88 k-points, spin-polarised, cell with vacuum): 19 min on 16 vCPUs (AMD EPYC).", "Together these used 18 vCPU-hours.", "These runs were for 5 cuts of its faces together."]}}